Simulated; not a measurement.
{"formula": "BaAl2Ge2O8", "space_group": "C2/c", "property": "point defect", "of": {"defect": "Ba vacancy"}, "method": {"name": "r²SCAN supercell at one k-point, searched from several starting structures in PBEsol, corrected for its size, and set against HSE06's band edges", "program": "VASP 6.6.1, with our DFT code for the band edges and the permittivity, and pydefect 0.10.1 for the correction", "known_error": "This sort of defect wasn't checked systematically, but donors' levels deeper than 0.1 eV were 0.4 eV from measured ones on average, and anion vacancies' 0.6 eV; formation energies were 0.5 eV off for Schottky and Frenkel pairs, nearly all in halides, and a like calculation of neutral oxygen vacancies was 0.8 eV off."}, "notes": ["Charges from +2 to −2 were calculated, in a supercell of 104 atoms whose images lie 12.1 Å apart. There, at one mean-value k-point, away from Γ, VASP relaxed 49 defect structures with PBEsol, and then, with r²SCAN, the best at each charge that the defect held. A relaxation stops, often at its first step in the second functional, once it is predicted to gain under 4 meV more in the first or 8 meV in the second, and that gain is counted. One that runs out of steps may have up to 50 meV left. The size correction (after Kumagai and Oba) uses a static permittivity of 6.1 to 9.1 by axis.", "The remaining notes are on the crystal's structure and ground state.", "A real form can lie above another if it is made at high pressure or temperature. DFT can also misrank two forms, as r²SCAN puts rutile above anatase, and hcp Co above bcc.", "The gap in r²SCAN is typically 20 to 30% too narrow, by our tests."], "caution": "Some of these results are doubtful; see the notes after them.", "structure": {"cell": {"a": 13.64, "b": 13.405, "c": 8.829, "beta": 100.95}, "sites": [["Ba", "8f", 0.1843, 0.2497, 0.2112], ["Al", "8f", 0.0769, 0.1308, 0.5255], ["Al", "8f", 0.1367, 0.4305, 0.8914], ["Ge", "8f", 0.0769, 0.3677, 0.5228], ["Ge", "8f", 0.1389, 0.0693, 0.8946], ["O", "8f", 0.0518, 0.3742, 0.9916], ["O", "8f", 0.0524, 0.1238, 0.9919], ["O", "8f", 0.1053, 0.2489, 0.4606], ["O", "8f", 0.1226, 0.4408, 0.3889], ["O", "8f", 0.1267, 0.059, 0.3921], ["O", "8f", 0.142, 0.1192, 0.7142], ["O", "8f", 0.1425, 0.3809, 0.7107], ["O", "8f", 0.249, 0.3826, 0.9987]], "relaxed_in": "r²SCAN", "starting_structure": "a measured one from the Crystallography Open Database"}, "values": {"stable_charges": null, "transition_levels": null, "formation_energy_with_fermi_level_at_valence_band_top_eV": null, "formation_energy_with_fermi_level_in_mid_gap_eV": null}, "ground_state": {"method": "r²SCAN", "program": "our DFT code", "energy_above_hull_meV_per_atom": 8, "magnetic_order": "none"}, "notes_on_the_results": {"notes": ["The band edges are HSE06's, by our DFT code, 5.9 eV apart. Aligned by the mean electrostatic potential, HSE06's valence-band top lies 0.84 eV below r²SCAN's, and its conduction-band bottom 0.32 eV above r²SCAN's, whose gap is 4.77 eV with the supercell's settings. Unless it is said below, a deep level stays put while those edges move, so its depth changes by that edge's shift.", "The defect's levels aren't settled, since at a charge of 0 the whole cell rearranged. Started from the same rearrangement, the perfect supercell gains nothing that matters in PBEsol, so the rearrangement is the defect's own, and reaches too far for this cell.", "The study goes on without counting those runs of the defect, so none of the numbers below is settled. As the Fermi level rises through the gap, the defect's charge goes from 0 to −1, then −2. (0/−1) isn't settled: at a charge of 0, a state that holds its hole may be missing. (−1/−2) lies 2.27 eV above the valence-band top and 3.66 eV below the conduction-band bottom: its hole traps itself on a single O (one with 1 Al, 1 Ba and 1 Ge neighbours). That comes from the closed shell's own orbital, counted from the band edge, which avoids the self-interaction that spreads such a carrier. This level moves with that edge, so HSE06's shift is no part of its depth. It isn't known whether the defect can turn positive.", "At a charge of −2, its 9 nearest O (at first 2.63 to 3.20 Å away) move by up to 0.3 Å outwards. At a charge of −1 the defect has the trapped hole. 84% of its orbital is on one O. The O's bond to Al, of 1.73 Å, lengthens by 0.11 Å, its bond to Ge, of 1.74 Å, lengthens by 0.11 Å, and its bond to Ba, of 3.30 Å, lengthens by 0.18 Å.", "Formation energy, not settled: 2.90 eV with the Fermi level in mid-gap (6.31 eV or less at the valence-band top and −3.03 eV at the conduction-band bottom), under the conditions of growth that favour the defect most, with a chemical potential, counted from the element at 0 K, of −6.16 eV for Ba, in equilibrium with O₂ gas at 1000 K and 1 bar, solid BaGe₄O₉ from the Materials Project and solid Al₂GeO₅ (structure by analogy). Under the conditions that favour it least, it costs 2.26 eV more. Where the energy is below zero, the defect would form until it had moved the Fermi level.", "At a charge of −1 the defect can capture an electron from the conduction-band bottom, which frees 3.66 eV. Its luminescence isn't settled, since its levels aren't, so these numbers are only for information. The atoms then move, by 4.3 amu^½ Å in mass-weighted distance, and give 1.43 eV to phonons, so the emission peaks at 2.23 eV. Of that relaxation, 0.36 eV is the correction for the cell's size, mostly for the ions' polarisation beyond it. The motion and its forces are only those within the cell. By the forces that set off that motion, the phonons' mean energy is 69 meV, and so the Huang–Rhys factor is 21. That makes the band 0.74 eV wide at half its height in the cold, and 0.79 eV at 300 K. The two states' parabolas cross 0.87 eV up, which is the classical barrier to capture without light. Any error in HSE06's gap passes into these energies.", "At a charge of +2 and 0 at least one starting structure didn't settle, or rearranged the whole cell, and is left out. At a charge of 0 or above, the vacancy's holes can bond the anions around it in many ways. So further starting structures brought those anions together, or moved one towards the empty site. The most promising new structures, if any, were also relaxed in r²SCAN, and count where it finds them clearly lower. A still lower one isn't ruled out.", "These further numbers aren't settled. Another state at a charge of 0 isn't counted, since the whole cell rearranged. If it is counted, then by r²SCAN's own states, at +2, +1, 0, −1 and −2, without the trapped one, (0/−2) lies 1.16 eV above the valence-band top, and the metastable (0/−1) lies 1.57 eV above the valence-band top. A carrier in a wide orbital is counted from its band edge there, and moves with it from r²SCAN to HSE06. The energy of so spread a hole depends on the cell. At its one k-point, the perfect crystal's highest filled level lies 0.02 eV below the valence-band top.", "The remaining notes are on the crystal's structure and ground state.", "The crystal lies 8 meV per atom above another structure of this formula, one built by analogy with a form of BaAl₂Si₂O₈, in space group P2_1/c."]}, "run_times": {"this_property": ["Our DFT code, r²SCAN single point (52 atoms, 12 k-points): 11 s on 16 vCPUs (AMD EPYC).", "Our DFT code, HSE06 single point (52 atoms, 8 k-points): 2.9 min on 32 vCPUs (AMD EPYC).", "Our DFT code, r²SCAN single point with band energies (52 atoms, 30 k-points, bands at 4 k-points): 19 s on 16 vCPUs (AMD EPYC).", "Our DFT code, r²SCAN DFPT Γ-point phonons, permittivity and Born charges with their ground state (52 atoms, 12 k-points, further k-points of its own for the field's response): 3.9 min on 16 vCPUs (AMD EPYC).", "pydefect, finite-size charge corrections, 29 runs: 2 to 6 s each on 4 vCPUs, summing to 74 s.", "Its runs, timed or not, include those on the perfect crystal, and any on an element, but not those behind its hull of competing phases."]}}